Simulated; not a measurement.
{"formula": "Mn5Fe5Si6", "space_group": "Amm2", "property": "Bader charges", "method": {"name": "r²SCAN, with Bader's analysis of the density", "program": "our DFT code", "known_error": "In our tests on over 100 crystals, our DFT code's and VASP's mean charges of an element differed by 0.01 e in the median, and by about 0.3 e at most, in perchlorates, where our DFT code's match a calculation with all the electrons."}, "notes": ["Sites are numbered by element in the order of the structure's list, and are given only where an element's atoms differ by 0.05 e or more.", "A Bader charge is not an oxidation state: in a salt it's usually smaller, and in an alloy it also counts how the atoms share the space.", "Our own script averages the atoms' charges, and gives any maximum of the density on a bond between two like atoms of a non-metal or metalloid to those atoms.", "Electrons between the atoms, as in an electride, count as an atom's unless the density has a maximum there.", "The remaining notes are on the crystal's structure and ground state.", "r²SCAN puts the magnetic metals Cr, Fe and Co too low in energy beside many of their compounds, so one that has been made can seem unstable, most of all where that element is among its competing phases.", "r²SCAN can give a metal moments that are too large, or that the real one lacks, and can choose the wrong order."], "caution": "The crystal's structure or ground state is in some doubt; see the notes after the results.", "structure": {"cell": {"a": 4.691, "b": 11.799, "c": 6.949}, "sites": [["Mn", "2a", 0, 0, 0], ["Mn", "4d", 0, 0.1163, 0.362], ["Mn", "4e", 0.5, 0.1173, 0.1283], ["Fe", "2b", 0.5, 0, 0.4961], ["Fe", "8f", 0.2496, 0.1692, 0.748], ["Si", "2a", 0, 0, 0.6486], ["Si", "2b", 0.5, 0, 0.8394], ["Si", "4d", 0, 0.2015, 0.0441], ["Si", "4e", 0.5, 0.197, 0.4493]], "relaxed_in": "r²SCAN", "starting_structure": "a calculated one from the Materials Project"}, "values": {"mean_charges_e": {"Mn": 0.49, "Fe": -0.04, "Si": -0.37}, "charges_of_unlike_sites_e": {"Mn1": 0.42, "Mn2": 0.49, "Mn3": 0.51, "Fe1": 0.11, "Fe2": -0.07, "Si1": -0.36, "Si2": -0.34, "Si3": -0.41, "Si4": -0.36}, "mean_basin_volumes_Å3": {"Mn": 11.5, "Fe": 10.9, "Si": 13.3}}, "ground_state": {"method": "r²SCAN", "program": "our DFT code", "energy_above_hull_meV_per_atom": 10, "magnetic_order": "ferromagnetic"}, "notes_on_the_results": {"notes": ["The remaining notes are on the crystal's structure and ground state.", "Learned potentials relaxed some other structures of this formula and put them higher, and DFT didn't calculate them, so one may still be lower."]}, "run_times": {"this_property": ["Our DFT code, r²SCAN single point with Bader charges (16 atoms, 504 k-points, spin-polarised): 90 s on 16 vCPUs (AMD EPYC)."]}}